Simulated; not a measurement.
{"formula": "Hf3Rh2CuAl3", "space_group": "P-62m", "property": "Bader charges", "method": {"name": "r²SCAN, with Bader's analysis of the density", "program": "our DFT code", "known_error": "In our tests on over 100 crystals, our DFT code's and VASP's mean charges of an element differed by 0.01 e in the median, and by about 0.3 e at most, in perchlorates, where our DFT code's match a calculation with all the electrons."}, "notes": ["A Bader charge is not an oxidation state: in a salt it's usually smaller, and in an alloy it also counts how the atoms share the space.", "Our own script averages the atoms' charges, and gives any maximum of the density on a bond between two like atoms of a non-metal or metalloid to those atoms.", "Electrons between the atoms, as in an electride, count as an atom's unless the density has a maximum there.", "The values leave out spin–orbit coupling."], "values": {"mean_charges_e": {"Hf": 1.59, "Rh": -2.52, "Cu": -2.63, "Al": 0.97}, "mean_basin_volumes_Å3": {"Hf": 14.0, "Rh": 25.1, "Cu": 23.6, "Al": 11.1}}, "structure": {"cell": {"a": 7.179, "c": 3.339}, "sites": [["Hf", "3f", 0.4009, 0, 0], ["Rh", "2d", "1/3", "2/3", 0.5], ["Cu", "1a", 0, 0, 0], ["Al", "3g", 0.7438, 0, 0.5]], "relaxed_in": "r²SCAN", "starting_structure": "a calculated one from the Open Quantum Materials Database"}, "ground_state": {"method": "r²SCAN", "program": "our DFT code", "energy_above_hull_meV_per_atom": 4, "magnetic_order": "none"}, "run_times": {"this_property": ["Our DFT code, r²SCAN single point with Bader charges (9 atoms, 735 k-points): 53 s on 4 vCPUs (AMD EPYC)."]}}